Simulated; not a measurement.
{"material": "Au(001) on HfGeO₄(001) (scheelite structure)", "family": "metal films on oxides and halides", "design": {"metal": "Au(001)", "substrate": "HfGeO4(001)"}, "interface": "Au(001) on HfGeO₄(001) (scheelite structure)", "metal_structure": "fcc", "model": "A clean film on a clean face, at 0 K. It is strained to a common cell with at least six of its atoms to a layer, and never to a smaller one or a multiple of that, even where the two lattices match, so it usually meets the face at many different sites. The work of adhesion is the work to part them, or twice the metal's surface energy if that is less. The contact angle follows from it by the Young–Dupré equation.", "method": "r²SCAN+rVV10 with PAW at 450 eV, in the DFT code. The learned potential PET-MAD searched for the face's reconstruction and the film's placing, and DFT relaxed the lowest that it found, with the ceramic's lower half held and the film's outer layers rigid. There is no dipole correction. Each material's crystal and surface energy, and an insulator's band edges, were calculated once beforehand, and aren't among this design's timed runs.", "check_against_measurements": {"summary": "The work of adhesion was compared with published wetting, mostly read at second hand (Harding 1970, Ogino 1973, Li 1992, Gladkikh 2015, and others). Nearly all is of liquid drops, whose works were divided by 0.78, the median ratio of the liquids' measured tensions to the calculated surface energies. On 46 pairs, changes were 0.73 J/m² off, against 0.84 for predicting none, but changes of substrate alone were no better than predicting none, and Fe, Co and Ni on silica came out about 1 J/m² too low. So the least change is supported only for a change of metal. A single contact angle, fitted to all pairs, does better, at 0.60. Pairs that reacted in the laboratory were left out, though some are allowed here, such as Ti on MgO. The angle was not scored, and the height and the barrier are unchecked. Three pairs that were found later, on Y₂O₃ and BaTiO₃, were missed by 0.4 to 0.6 J/m², and leave those figures nearly as they are. Only 16 of the listed crystals were compared, so the rest are unchecked, as are films of Sb, Bi and compounds.", "properties": {"work of adhesion": {"bar": "missed, with an error in a change of 0.73 J/m² where at most 0.45 was allowed, and 73% of signs right where 80% were needed", "least_change_taken_as_resolved": "0.8 J/m²"}}, "failed": {"a work of adhesion's change between two substrates": "an error in a change of 0.68 J/m², against a bar of 0.45 and 0.60 for predicting no change"}}, "known_limit": "The work to part is the strained film's, while the metal's surface energy is the unstrained one. The contact angle, the cap on the work of adhesion and any interface energy therefore mix the two, and may be biased where the strain changes the film's area by over 5%, as it does in this cell. The size of that bias wasn't calculated.", "work_of_adhesion_J_per_m2": 0.61, "work_to_part_J_per_m2": 0.61, "work_to_part_before_sides_relax_J_per_m2": 0.65, "work_to_part_by_PET_MAD_J_per_m2": 0.25, "contact_angle_degrees": 124, "metal_surface_energy_J_per_m2": 1.39, "ceramic_surface_energy_mean_of_both_faces_J_per_m2": 1.44, "first_layer_above_highest_ceramic_atom_angstrom": 2.35, "first_layer_to_nearest_ceramic_atom": {"Au–O": {"least_angstrom": 2.49, "mean_angstrom": 2.8}, "Au–Hf": {"least_angstrom": 3.34, "mean_angstrom": 3.82}, "Au–Ge": {"least_angstrom": 3.23, "mean_angstrom": 3.69}}, "in_the_top_angstrom_of_a_cell_of_the_bare_face": "2 O, 1 Ge and 1 Hf", "area_angstrom2": 117.4, "film_principal_strains": [0.0365, 0.0365], "angle_as_laid_between_film_shortest_in_plane_bond_and_face_shortest_repeat_degrees": 29.7, "k_mesh": [3, 3, 1], "electron_barrier_with_HSE06_edges_eV": 2.06, "ceramic_HSE06_gap_on_its_mesh_eV": 6.27, "barrier_range_over_the_middle_atoms_eV": 0.2, "barrier_definition": "The bulk's HSE06 conduction edge, lined up on the electrostatic potential at the slab's middle atoms, less the slab's r²SCAN+rVV10 Fermi level. The range is the span of those atoms' line-ups. That span is between single sites of a thin, relaxed slab, and isn't the mean's error. In 173 test designs the innermost atoms alone moved the mean by at most about 0.25 eV.", "bulk_HSE06_and_r2SCAN_edges_seconds_on_16_CPUs": 67, "crystals": ["HfGeO₄ is indexed in I41/a, with a = 4.846 Å, c = 10.479 Å, as DFT relaxed it. It started from the Crystallography Open Database's entry 1001684, which PET-MAD relaxed first."], "structure_relaxed_by_PET_MAD": {"cell_angstrom": [[4.846, 9.691, 0.0], [-9.691, 4.846, 0.0], [0.0, 0.0, 29.032]], "elements": ["O", "O", "O", "O", "O", "O", "O", "O", "O", "O", "Hf", "Hf", "Hf", "Hf", "Hf", "Ge", "Ge", "Ge", "Ge", "Ge", "O", "O", "O", "O", "O", "O", "O", "O", "O", "O", "O", "O", "O", "O", "O", "O", "O", "O", "O", "O", "Ge", "Ge", "Ge", "Ge", "Ge", "Hf", "Hf", "Hf", "Hf", "Hf", "O", "O", "O", "O", "O", "O", "O", "O", "O", "O", "O", "O", "O", "O", "O", "O", "O", "O", "O", "O", "Hf", "Hf", "Hf", "Hf", "Hf", "Ge", "Ge", "Ge", "Ge", "Ge", "O", "O", "O", "O", "O", "O", "O", "O", "O", "O", "O", "O", "O", "O", "O", "O", "O", "O", "O", "O", "Hf", "Hf", "Hf", "Hf", "Hf", "Ge", "Ge", "Ge", "Ge", "Ge", "O", "O", "O", "O", "O", "O", "O", "O", "O", "O", "Au", "Au", "Au", "Au", "Au", "Au", "Au", "Au", "Au", "Au", "Au", "Au", "Au", "Au", "Au", "Au", "Au", "Au", "Au", "Au", "Au", "Au", "Au", "Au", "Au", "Au", "Au", "Au", "Au", "Au", "Au", "Au", "Au", "Au", "Au", "Au", "Au", "Au", "Au", "Au", "Au", "Au", "Au", "Au", "Au", "Au", "Au", "Au", "Au", "Au", "Au", "Au"], "positions_angstrom": [[-3.8, 6.029, 5.5], [-3.8, 10.874, 5.5], [-8.645, 6.029, 5.5], [1.046, 6.029, 5.5], [1.046, 10.874, 5.5], [-1.046, 8.507, 5.5], [-5.892, 3.662, 5.5], [-5.892, 8.507, 5.5], [3.799, 8.507, 5.5], [-1.046, 3.662, 5.5], [-2.423, 9.691, 6.467], [-7.268, 4.845, 6.467], [-7.268, 9.691, 6.467], [2.423, 9.691, 6.467], [-2.423, 4.845, 6.467], [-4.846, 7.268, 6.219], [-4.846, 12.114, 6.219], [0.0, 2.422, 6.219], [0.0, 7.268, 6.219], [0.0, 12.114, 6.219], [-3.606, 8.15, 7.172], [-3.606, 12.995, 7.172], [1.24, 3.304, 7.172], [1.24, 8.15, 7.172], [-3.606, 3.304, 7.172], [-1.24, 6.387, 7.172], [-1.24, 11.232, 7.172], [-6.086, 6.387, 7.172], [-6.086, 11.232, 7.172], [-1.24, 1.541, 7.172], [-1.326, 8.852, 8.188], [-6.171, 4.006, 8.188], [-6.171, 8.852, 8.188], [3.52, 8.852, 8.188], [-1.326, 4.006, 8.188], [-3.52, 5.685, 8.188], [-3.52, 10.53, 8.188], [-8.366, 5.685, 8.188], [1.326, 5.685, 8.188], [1.326, 10.53, 8.188], [-4.846, 4.846, 9.004], [-4.846, 9.691, 9.004], [4.846, 9.691, 9.004], [-0.0, 4.846, 9.004], [-0.0, 9.691, 9.004], [-2.423, 7.268, 9.004], [-2.423, 12.114, 9.004], [-7.269, 7.268, 9.004], [2.423, 7.268, 9.004], [-2.423, 2.423, 9.004], [-0.836, 6.145, 9.866], [-0.836, 10.991, 9.866], [-5.682, 6.145, 9.866], [-5.682, 10.991, 9.866], [-0.836, 1.3, 9.866], [-4.01, 8.392, 9.866], [-4.01, 13.237, 9.866], [0.836, 3.546, 9.866], [0.836, 8.392, 9.866], [-4.01, 3.546, 9.866], [-3.26, 6.164, 10.817], [-3.258, 11.007, 10.816], [-8.103, 6.165, 10.815], [1.586, 6.163, 10.814], [1.588, 11.01, 10.818], [-1.587, 8.372, 10.816], [-6.432, 3.53, 10.816], [-6.43, 8.373, 10.815], [3.259, 8.372, 10.819], [-1.586, 3.529, 10.814], [-4.845, 7.268, 11.619], [-4.843, 12.113, 11.623], [-0.002, 2.418, 11.619], [0.004, 7.274, 11.62], [-0.001, 12.114, 11.623], [-2.425, 4.843, 11.634], [-2.419, 9.692, 11.638], [-7.271, 4.845, 11.637], [2.428, 4.848, 11.632], [2.423, 9.691, 11.638], [-1.109, 5.696, 12.48], [-1.096, 10.53, 12.477], [-5.958, 5.698, 12.489], [-5.947, 10.533, 12.482], [-1.109, 0.845, 12.488], [-3.732, 8.839, 12.486], [-3.747, 13.697, 12.476], [1.114, 3.997, 12.478], [1.11, 8.847, 12.488], [-3.744, 4.004, 12.48], [-3.677, 6.393, 13.522], [-3.68, 11.238, 13.505], [-8.529, 6.399, 13.512], [1.172, 6.393, 13.5], [1.163, 11.249, 13.519], [-1.16, 8.137, 13.517], [-6.009, 3.296, 13.505], [-6.006, 8.139, 13.514], [3.686, 8.133, 13.519], [-1.167, 3.303, 13.495], [-4.855, 4.847, 14.18], [-4.829, 9.684, 14.18], [-4.844, 14.534, 14.187], [-0.0, 4.849, 14.152], [-0.002, 9.695, 14.189], [-2.42, 7.268, 14.427], [-2.422, 12.112, 14.422], [-7.266, 7.265, 14.412], [2.428, 7.259, 14.419], [-2.424, 2.435, 14.415], [-3.432, 8.51, 15.2], [-3.436, 13.378, 15.147], [1.399, 3.678, 15.169], [1.404, 8.496, 15.184], [-3.428, 3.71, 15.162], [-1.385, 6.019, 15.186], [-1.408, 10.85, 15.152], [-6.259, 6.03, 15.205], [-6.254, 10.834, 15.168], [-1.389, 1.21, 15.184], [-1.234, 19.606, 17.498], [-5.088, 14.02, 17.613], [-7.657, 12.63, 17.602], [-4.045, 18.154, 17.503], [-6.602, 16.654, 17.597], [-9.188, 15.25, 17.615], [-11.706, 13.757, 17.558], [-5.376, 20.824, 17.5], [-8.159, 19.327, 17.525], [-10.687, 17.8, 17.613], [-3.568, 11.461, 17.624], [-9.542, 21.889, 17.556], [-2.546, 15.495, 17.551], [-4.141, 9.379, 19.5], [-3.032, 13.524, 19.54], [-5.669, 11.976, 19.511], [-1.929, 17.637, 19.439], [-4.499, 16.148, 19.492], [-7.125, 14.637, 19.542], [-9.744, 13.114, 19.5], [-3.396, 20.198, 19.439], [-6.005, 18.753, 19.45], [-8.591, 17.283, 19.519], [-11.226, 15.745, 19.545], [-7.476, 21.321, 19.45], [-10.122, 19.888, 19.502], [-1.348, 19.665, 21.482], [-5.075, 14.074, 21.482], [-7.685, 12.583, 21.482], [-3.957, 18.174, 21.482], [-6.566, 16.684, 21.482], [-9.176, 15.192, 21.482], [-11.785, 13.702, 21.482], [-5.448, 20.784, 21.482], [-8.057, 19.293, 21.482], [-10.667, 17.802, 21.482], [-3.584, 11.465, 21.482], [-9.548, 21.902, 21.482], [-2.466, 15.565, 21.482], [-4.144, 9.415, 23.532], [-3.025, 13.515, 23.532], [-5.634, 12.024, 23.532], [-1.907, 17.615, 23.532], [-4.516, 16.124, 23.532], [-7.126, 14.633, 23.532], [-9.735, 13.142, 23.532], [-3.398, 20.224, 23.532], [-6.007, 18.734, 23.532], [-8.616, 17.243, 23.532], [-11.226, 15.752, 23.532], [-7.498, 21.343, 23.532], [-10.107, 19.852, 23.532]]}, "structure_relaxed_by_DFT": {"cell_angstrom": [[4.846, 9.691, 0.0], [-9.691, 4.846, 0.0], [0.0, 0.0, 29.032]], "elements": ["O", "O", "O", "O", "O", "O", "O", "O", "O", "O", "Hf", "Hf", "Hf", "Hf", "Hf", "Ge", "Ge", "Ge", "Ge", "Ge", "O", "O", "O", "O", "O", "O", "O", "O", "O", "O", "O", "O", "O", "O", "O", "O", "O", "O", "O", "O", "Ge", "Ge", "Ge", "Ge", "Ge", "Hf", "Hf", "Hf", "Hf", "Hf", "O", "O", "O", "O", "O", "O", "O", "O", "O", "O", "O", "O", "O", "O", "O", "O", "O", "O", "O", "O", "Hf", "Hf", "Hf", "Hf", "Hf", "Ge", "Ge", "Ge", "Ge", "Ge", "O", "O", "O", "O", "O", "O", "O", "O", "O", "O", "O", "O", "O", "O", "O", "O", "O", "O", "O", "O", "Hf", "Hf", "Hf", "Hf", "Hf", "Ge", "Ge", "Ge", "Ge", "Ge", "O", "O", "O", "O", "O", "O", "O", "O", "O", "O", "Au", "Au", "Au", "Au", "Au", "Au", "Au", "Au", "Au", "Au", "Au", "Au", "Au", "Au", "Au", "Au", "Au", "Au", "Au", "Au", "Au", "Au", "Au", "Au", "Au", "Au", "Au", "Au", "Au", "Au", "Au", "Au", "Au", "Au", "Au", "Au", "Au", "Au", "Au", "Au", "Au", "Au", "Au", "Au", "Au", "Au", "Au", "Au", "Au", "Au", "Au", "Au"], "positions_angstrom": [[-3.8, 6.029, 5.5], [-3.8, 10.874, 5.5], [-8.645, 6.029, 5.5], [1.046, 6.029, 5.5], [1.046, 10.874, 5.5], [-1.046, 8.507, 5.5], [-5.892, 3.662, 5.5], [-5.892, 8.507, 5.5], [3.799, 8.507, 5.5], [-1.046, 3.662, 5.5], [-2.423, 9.691, 6.467], [-7.268, 4.845, 6.467], [-7.268, 9.691, 6.467], [2.423, 9.691, 6.467], [-2.423, 4.845, 6.467], [-4.846, 7.268, 6.219], [-4.846, 12.114, 6.219], [0.0, 2.422, 6.219], [0.0, 7.268, 6.219], [0.0, 12.114, 6.219], [-3.606, 8.15, 7.172], [-3.606, 12.995, 7.172], [1.24, 3.304, 7.172], [1.24, 8.15, 7.172], [-3.606, 3.304, 7.172], [-1.24, 6.387, 7.172], [-1.24, 11.232, 7.172], [-6.086, 6.387, 7.172], [-6.086, 11.232, 7.172], [-1.24, 1.541, 7.172], [-1.326, 8.852, 8.188], [-6.171, 4.006, 8.188], [-6.171, 8.852, 8.188], [3.52, 8.852, 8.188], [-1.326, 4.006, 8.188], [-3.52, 5.685, 8.188], [-3.52, 10.53, 8.188], [-8.366, 5.685, 8.188], [1.326, 5.685, 8.188], [1.326, 10.53, 8.188], [-4.846, 4.846, 9.004], [-4.846, 9.691, 9.004], [4.846, 9.691, 9.004], [-0.0, 4.846, 9.004], [-0.0, 9.691, 9.004], [-2.423, 7.268, 9.004], [-2.423, 12.114, 9.004], [-7.269, 7.268, 9.004], [2.423, 7.268, 9.004], [-2.423, 2.423, 9.004], [-0.836, 6.145, 9.866], [-0.836, 10.991, 9.866], [-5.682, 6.145, 9.866], [-5.682, 10.991, 9.866], [-0.836, 1.3, 9.866], [-4.01, 8.392, 9.866], [-4.01, 13.237, 9.866], [0.836, 3.546, 9.866], [0.836, 8.392, 9.866], [-4.01, 3.546, 9.866], [-3.259, 6.16, 10.801], [-3.258, 11.004, 10.803], [-8.104, 6.161, 10.801], [1.587, 6.16, 10.8], [1.587, 11.006, 10.801], [-1.587, 8.376, 10.801], [-6.432, 3.533, 10.801], [-6.431, 8.377, 10.799], [3.26, 8.377, 10.801], [-1.586, 3.532, 10.8], [-4.844, 7.27, 11.648], [-4.844, 12.115, 11.652], [-0.002, 2.419, 11.648], [0.002, 7.274, 11.648], [-0.002, 12.113, 11.651], [-2.425, 4.845, 11.643], [-2.419, 9.693, 11.646], [-7.271, 4.844, 11.646], [2.428, 4.848, 11.642], [2.424, 9.692, 11.645], [-1.103, 5.687, 12.466], [-1.092, 10.525, 12.464], [-5.953, 5.69, 12.473], [-5.942, 10.529, 12.468], [-1.104, 0.841, 12.471], [-3.736, 8.848, 12.474], [-3.75, 13.701, 12.463], [1.107, 4.003, 12.465], [1.107, 8.85, 12.471], [-3.749, 4.009, 12.465], [-3.681, 6.389, 13.484], [-3.679, 11.237, 13.489], [-8.529, 6.393, 13.484], [1.166, 6.388, 13.473], [1.163, 11.242, 13.484], [-1.158, 8.14, 13.489], [-6.01, 3.298, 13.484], [-5.998, 8.145, 13.476], [3.687, 8.141, 13.483], [-1.163, 3.304, 13.476], [-4.854, 4.845, 14.208], [-4.83, 9.688, 14.212], [-4.844, 14.531, 14.218], [0.002, 4.846, 14.188], [0.001, 9.696, 14.219], [-2.421, 7.265, 14.407], [-2.42, 12.114, 14.43], [-7.26, 7.267, 14.39], [2.426, 7.265, 14.4], [-2.424, 2.427, 14.405], [-3.426, 8.506, 15.157], [-3.425, 13.386, 15.119], [1.427, 3.686, 15.118], [1.411, 8.503, 15.135], [-3.43, 3.695, 15.119], [-1.414, 6.002, 15.136], [-1.414, 10.844, 15.12], [-6.257, 6.033, 15.152], [-6.261, 10.843, 15.119], [-1.405, 1.189, 15.136], [-1.166, 19.569, 17.465], [-5.109, 14.009, 17.502], [-7.602, 12.597, 17.576], [-4.121, 18.153, 17.504], [-6.654, 16.712, 17.572], [-9.164, 15.269, 17.495], [-11.609, 13.735, 17.494], [-5.287, 20.84, 17.488], [-8.24, 19.344, 17.482], [-10.732, 17.816, 17.519], [-3.545, 11.407, 17.534], [-9.569, 21.869, 17.508], [-2.633, 15.495, 17.518], [-4.096, 9.355, 19.417], [-3.053, 13.495, 19.441], [-5.631, 11.972, 19.427], [-1.951, 17.622, 19.36], [-4.546, 16.13, 19.425], [-7.128, 14.642, 19.443], [-9.711, 13.135, 19.432], [-3.355, 20.179, 19.38], [-6.056, 18.788, 19.381], [-8.639, 17.276, 19.436], [-11.216, 15.749, 19.441], [-7.468, 21.329, 19.352], [-10.165, 19.883, 19.426], [-1.353, 19.661, 21.337], [-5.08, 14.07, 21.337], [-7.69, 12.579, 21.337], [-3.962, 18.17, 21.337], [-6.572, 16.679, 21.337], [-9.181, 15.188, 21.337], [-11.79, 13.697, 21.337], [-5.453, 20.78, 21.337], [-8.062, 19.289, 21.337], [-10.672, 17.798, 21.337], [-3.59, 11.461, 21.337], [-9.553, 21.898, 21.337], [-2.471, 15.561, 21.337], [-4.149, 9.411, 23.387], [-3.03, 13.511, 23.387], [-5.64, 12.02, 23.387], [-1.912, 17.611, 23.387], [-4.521, 16.12, 23.387], [-7.131, 14.629, 23.387], [-9.74, 13.138, 23.387], [-3.403, 20.22, 23.387], [-6.012, 18.729, 23.387], [-8.622, 17.238, 23.387], [-11.231, 15.748, 23.387], [-7.503, 21.339, 23.387], [-10.112, 19.848, 23.387]]}, "run_times": ["search of a film's placings with PET-MAD (172 atoms): 77 s on 16 vCPUs (AMD EPYC).", "r²SCAN+rVV10 relaxation of a slab, 5 runs (52 to 172 atoms): 120 to 3,057 s each on 16 vCPUs (AMD EPYC, Intel Xeon).", "r²SCAN+rVV10 levels of a slab (172 atoms): 299 s on 16 vCPUs (Intel Xeon)."]}